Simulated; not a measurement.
{"formula": "BaPdSnSi2", "space_group": "I4mm", "property": "optical response and colour of a metal", "method": {"name": "r²SCAN", "program": "dft", "known_error": "In our tests on 21 metals, its reflectance near 633 nm missed the measured one by 4 percentage points in the median, but by 19 to 28 in copper, TiN and AuAl₂, and in an earlier test by 38 in VN."}, "notes": ["The spectrum is that of independent particles, without local fields or spin–orbit coupling. The free electrons' damping isn't calculated, but taken as 0.1 eV. The transitions between bands are smeared by 0.1 eV, and their lifetimes, which would smooth peaks and dips, are left out.", "A reflectance is a flat surface's at normal incidence, and the colour is that of its mirror reflection in daylight. They and ε are means over polarisations. The film is free-standing and has that mean ε, and the sunlight is AM1.5G. The sphere is far smaller than the wavelength, and a value for a range is a mean over photon energy. The dip is the lowest clear local minimum from 390 to 750 nm, and its place is only rough.", "The lowest plasmon is taken as the first energy at which ε₁ rises through zero with an ε₂ under 2, or under 5 if that zero is sharp. The strongest peak of energy loss can lie far higher. Over 8 eV ε₁ often grazes zero, so the plasmon can be many eV wide, and another zero could have counted. Its energy hasn't been tested against measurement."], "structure": {"cell": {"a": 4.613, "c": 10.588}, "sites": [["Ba", "2a", 0, 0, 0], ["Pd", "2a", 0, 0, 0.3427], ["Sn", "2a", 0, 0, 0.6084], ["Si", "4b", 0, 0.5, 0.2558]], "relaxed_in": "r²SCAN", "starting_structure": "a calculated one from the Open Quantum Materials Database"}, "values": {"unscreened_plasma_energy_of_free_electrons_eV": 5.11, "least_unscreened_plasma_energy_over_polarisations_eV": 3.85, "polarisation_of_plasmon_and_onset": "across c", "lowest_plasmon_eV": 12.83, "interband_onset_eV": null, "reflectance_percent": {"450 nm": 53, "550 nm": 51, "633 nm": 49, "650 nm": 49}, "permittivity_at_633_nm": {"ε1": 4.0, "ε2": 16}, "dip_in_reflectance": {"wavelength_nm": 670, "reflectance_percent": 49}, "interband_ε2": {"0.5 eV": 45, "0.75 eV": 27, "1 eV": 30, "1.25 eV": 15, "1.5 eV": 12, "2 eV": 17, "3 eV": 14, "5 eV": 7.2}, "colour_CIELAB": {"L*": 77, "a*": -2, "b*": -2, "C*": 3}, "sunlight_absorbed_by_an_opaque_piece_percent": 42, "daylight_through_a_10_nm_film_percent": 24, "width_of_hyperbolic_range_eV": 0.0, "absorption_of_a_small_sphere_in_water_um2_per_um3": {"400 to 700 nm": 15, "700 to 1350 nm": 6.7}, "mean_interband_ε2_from_800_to_2500_nm": 24}, "ground_state": {"method": "r²SCAN", "program": "dft", "energy_above_hull_meV_per_atom": 94, "magnetic_order": "none"}, "notes_on_the_results": {"notes": ["The free electrons' plasma energy is 5.11 eV (5.6 across c and 3.9 along c). The plasmon is given for light polarised across c, where the crystal conducts best. That polarisation's ε₁ first rises through zero at 2.00 eV, but with an ε₂ of 17 that is too damped to count as a plasmon. The lowest zero that is sharp, or has little loss, is the plasmon at 12.83 eV.", "Up to 8 eV, the mean ε₂ of the transitions between bands has a local peak of 19 at 2.3 eV. For light polarised across c, the ε₂ of the transitions between bands is already over 1 at 0.3 eV, the lowest energy that is looked at, so no onset is given. A clear window, in which it stays under 1 just above the plasmon, is looked for only where the plasmon lies under 5 eV.", "At 633 nm, by axis, ε is −0.38 + 16i across c and 13 + 16i along c. Depending on the polarisation, it reflects 51% across c and 45% along c, a contrast of 5 points by the unrounded values.", "The absorption of a small sphere of it in water has no strong, clear peak between 0.5 and 5 eV, but rises to 72 μm² per μm³ by 5 eV. The sphere's plasmon needs ε₁ near −3.5 and a small ε₂.", "From 2.20 eV to 3.48 eV, ε₁ is negative for one polarisation and positive for another, and that is the widest of several such stretches. But to count as hyperbolic it has to be larger in size than ε₂ in both, and no such range is 0.05 eV wide. Within that stretch it comes nearest at 2.58 eV, where ε is −4.6 + 17i across c and 4.8 + 17i along c."]}, "run_times": {"this_property": ["r²SCAN single point with independent-particle optics (5 atoms, 512 k-points, 69 bands, k·p interpolation between the k-points): 57 s on 4 vCPUs (AMD EPYC)."]}}